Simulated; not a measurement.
{"formula": "CsK2TcBr8", "space_group": "P2/m", "property": "magnetic ground state among collinear orders", "method": {"name": "r²SCAN+rVV10", "program": "dft", "known_error": "On insulators without a U in our tests, it told rightly whether a magnet has a net moment or is an antiferromagnet in 124 of 135, missed measured ordered moments by 0.4 μB on average, and gave an order to 9 of 22 that really have none. Its competing phases and elements may have used any of our builds. Put on one zero, their energies agreed within 0.13 meV per atom in nine of ten, but about one magnetic run in fifty ended in another state."}, "notes": ["The moments are spins alone, and a site's is that within a sphere whose radius is about 0.4 of its atom's shortest bond. That holds only a third to three quarters of a 4d or 5d ion's spin.", "A label such as Br1 counts that element's sites, in the structure's order.", "Without a U, the gap in r²SCAN+rVV10 of a compound with moments on an open d shell can be several times too narrow."], "caution": "Some of these results are doubtful; see the notes after them.", "structure": {"cell": {"a": 5.999, "b": 7.109, "c": 9.4, "beta": 107.95}, "sites": [["Cs", "1a", 0, 0, 0], ["K", "2n", 0.3358, 0.5, 0.684], ["Tc", "1c", 0, 0, 0.5], ["Br", "2m", 0.3543, 0, 0.7313], ["Br", "2n", 0.2477, 0.5, 0.0039], ["Br", "4o", 0.1729, 0.2493, 0.3755]], "relaxed_in": "r²SCAN+rVV10", "starting_structure": "a calculated one from the Alexandria database"}, "values": {"magnetic_order": "antiferromagnetic", "kind_of_order_is_decided_in_this_method": true, "net_moment_μB_per_formula_unit": 0.0, "site_moments_μB": {"Tc": [2.17, -2.17], "Br1": [0.03, -0.03], "Br2": [0.08, -0.08], "Br3": [0.03, -0.03]}, "list_of_orders": [{"order": "the ground state's order (spins opposed in all of the Tc–Tc pairs at 6.00 Å, none at 7.11 Å and none at 9.40 Å)", "energy_meV_per_magnetic_atom": -65}, {"order": "spins opposed in all of the Tc–Tc pairs at 6.00 Å, all at 7.11 Å and all at 9.40 Å", "energy_meV_per_magnetic_atom": -13.8}, {"order": "spins opposed in all of the Tc–Tc pairs at 6.00 Å, all at 7.11 Å and none at 9.40 Å", "energy_meV_per_magnetic_atom": -13.7}, {"order": "spins opposed in all of the Tc–Tc pairs at 6.00 Å, none at 7.11 Å and all at 9.40 Å", "energy_meV_per_magnetic_atom": -9.6}, {"order": "parallel spins", "energy_meV_per_magnetic_atom": 0}]}, "ground_state": {"method": "r²SCAN+rVV10", "program": "dft", "energy_above_hull_meV_per_atom": 44}, "notes_on_the_results": {"notes": ["By their coarse meshes of k-points, the list's energies can be several meV off.", "Spins are opposed in all of the Tc–Tc pairs at 6.00 Å and in none at 7.11 Å. The spins form alternating (100) layers, 5.7 Å apart.", "This is the lowest state found from nine collinear starts. The list's distances and energies, per Tc, are from rougher runs with fewer k-points, on the structure relaxed from parallel spins. With the full k-points, and relaxed only where that promised a gain, this state lies 18.4 meV per Tc below parallel spins. Relaxing this order promised next to no gain, so its structure is the one to which the parallel start relaxed. The list leaves out further states, from −6.6 up.", "The list's differences are far larger than the final runs', so its states probably have other fillings of the orbitals, and those differences aren't couplings of the spins."]}}